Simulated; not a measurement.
{"formula": "NiMnSe2", "space_group": "P4/mmm", "property": "magnetic ground state among collinear orders", "method": {"name": "r²SCAN+rVV10", "program": "dft", "known_error": "On metals of V to Ni other than oxides and halides in our tests, it told rightly whether a magnet has a net moment or is an antiferromagnet in 82 of 96, made strong magnets' net moments 14% too large on average, and gave moments to 13 of 22 that have no magnetic order. Its competing phases and elements may have used any of our builds. Put on one zero, their energies agreed within 0.13 meV per atom in nine of ten, but about one magnetic run in fifty ended in another state."}, "notes": ["The moments are spins alone, and a site's is that within a sphere whose radius is about 0.4 of its atom's shortest bond.", "Plain r²SCAN's moments in the antiferromagnetic metals that we tested were about right where the measured ones are large, but 1 to 2 μB too high where those are about 2 μB or less. Plain r²SCAN also gives moments, small or large, to many metals that have no magnetic order.", "Without a U, r²SCAN+rVV10 can turn an insulating sulfide or selenide with moments into a metal, as r²SCAN did GaV₄S₈ in our tests, though most such metals had no gap in HSE06 either."], "caution": "Some of these results are doubtful; see the notes after them.", "structure": {"cell": {"a": 3.696, "c": 5.229}, "sites": [["Ni", "1a", 0, 0, 0], ["Mn", "1d", 0.5, 0.5, 0.5], ["Se", "1b", 0, 0, 0.5], ["Se", "1c", 0.5, 0.5, 0]], "relaxed_in": "r²SCAN+rVV10", "starting_structure": "a calculated one from the Alexandria database"}, "values": {"magnetic_order": "antiferromagnetic", "kind_of_order_is_decided_in_this_method": true, "net_moment_μB_per_formula_unit": 0.0, "site_moments_μB": {"Ni": [1.26, -1.26], "Mn": [4.23, -4.23]}, "list_of_orders": [{"order": "the ground state's order (spins opposed in half of the Mn–Mn pairs at 3.71 Å, all at 5.21 Å and all at 5.24 Å)", "energy_meV_per_magnetic_atom": -124}, {"order": "spins opposed in half of the Mn–Mn pairs at 3.71 Å, none at 5.21 Å and all at 5.24 Å", "energy_meV_per_magnetic_atom": -87}, {"order": "spins opposed in all of the Mn–Mn pairs at 3.71 Å, all at 5.21 Å and none at 5.24 Å", "energy_meV_per_magnetic_atom": -45}, {"order": "spins opposed in none of the Mn–Mn pairs at 3.71 Å, all at 5.21 Å and none at 5.24 Å", "energy_meV_per_magnetic_atom": -45}, {"order": "parallel spins on Mn with Ni opposed", "energy_meV_per_magnetic_atom": 0}]}, "ground_state": {"method": "r²SCAN+rVV10", "program": "dft", "energy_above_hull_meV_per_atom": 92}, "notes_on_the_results": {"notes": ["By their coarse meshes of k-points, the list's energies can be several meV off.", "The crystal's relaxation moved far from the starting structure.", "The crystal's relaxation began in space group P4mm with 4 atoms in the primitive cell, and ended within 0.03 Å of the higher symmetry of space group P4/mmm.", "The crystal's strongest bonds, judged by their lengths, formed layers before its relaxation, and now form a three-dimensional network.", "Another structure of this formula, one from the Materials Project in space group P-3m1, lies 87 meV per atom below the crystal.", "Spins are opposed in half of the Mn–Mn pairs at 3.70 Å and in half of the Ni–Ni pairs at 3.70 Å. The spins form alternating (101) layers, 3.0 Å apart. The pairs that Se bridges at over 140° are Mn–Se–Mn at 5.23 Å (180°), all opposed; and Ni–Se–Ni at 5.23 Å (180°), all opposed.", "This is the lowest state found from 18 collinear starts. The list's distances and energies, per Ni or Mn atom, are from rougher runs with fewer k-points, on the structure relaxed from parallel spins. With the two compared states relaxed and with the full k-points, this state lies 123 meV per Ni or Mn atom below the state whose large Mn spins are parallel. The list leaves out further states, from −39 up.", "In its magnetic order, a distortion strains the crystal by up to 0.7%, which is averaged out in the structure that is given."]}}